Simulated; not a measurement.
{"formula": "AgBS2", "space_group": "R3c", "property": "spin–orbit splittings at the band edges", "method": {"name": "r²SCAN with spin–orbit coupling", "program": "dft", "known_error": "In our tests on 11 semiconductors with no atom heavier than tellurium, r²SCAN's split-off energies were typically 5% under the measured ones (in Carrier and Wei, arXiv:cond-mat/0403409), while its gaps are usually too narrow, and its spin splittings have had only one test against measurement (Sakano et al., arXiv:1205.3005)."}, "notes": ["The bands, and so the gap, were made self-consistent with spin–orbit coupling, with no atom moved.", "Coordinates of k are in the reciprocal axes of the conventional cell.", "The remaining notes are on the crystal's structure and ground state.", "r²SCAN puts Cu's and Ag's filled d levels too high, so such a compound's gap is typically 0.6 to 1.1 eV too narrow, and can close."], "caution": "The crystal's structure or ground state is in some doubt; see the notes after the results.", "structure": {"cell": {"a": 15.517, "c": 7.33}, "sites": [["Ag", "18b", 0.013, 0.4681, 0], ["B", "18b", 0.0213, 0.1209, 0.6266], ["S", "18b", 0.0434, 0.2463, 0.6418], ["S", "18b", 0.1311, 0.0232, 0.1218]], "relaxed_in": "r²SCAN", "starting_structure": "a guess, made by putting other elements into another crystal's structure, and relaxing or resizing it with learned potentials"}, "values": {"r²SCAN_gap_without_the_coupling_eV": 2.32, "r²SCAN_gap_with_the_coupling_eV": 2.29, "valence_top_at": "near k = (0.01, 0.22, 0.01)", "conduction_bottom_at": "near k = (0, 0.3, 0.26)", "valence_spin_splitting_meV": 49, "valence_spin_splitting_coefficient_α_eV_Å": 0.28, "conduction_spin_splitting_meV": 2}, "ground_state": {"method": "r²SCAN", "program": "dft", "energy_above_hull_meV_per_atom": 0, "magnetic_order": "none"}, "notes_on_the_results": {"notes": ["Without the coupling, neither edge is a threefold level that lies clear of the other bands, so no split-off energy is given.", "Spins at the valence edge: the band's two branches lie 49 meV apart. The edge lies 0.105 Å⁻¹ from Γ, where time reversal makes them meet, and 21 meV higher than the band there. Near Γ they part by 2αk, with a linear coefficient α of 0.28 eV Å across [0 0 1] and next to nothing along it. The spins circle round the point at right angles to k, in Rashba's pattern. Their component along any one axis makes up at most 50% of their squared length, with each direction of k weighted by its splitting squared. By the same measure, Rashba's pattern makes up 100%.", "Spins at the conduction edge: the band's two branches lie 1.6 meV apart. The edge is a valley away from the k-points at which time reversal makes them meet, so it has no linear coefficient.", "The remaining notes are on the crystal's structure and ground state.", "Only estimates put some other structures of this formula higher, so one may still be lower. They rest partly on stored DFT results in the DFT code's r²SCAN+rVV10, shifted by a fit to the scale of the DFT code's r²SCAN, and partly on a structure that a learned potential relaxed, and DFT didn't."]}, "run_times": {"this_property": ["r²SCAN+SOC single point with band energies (24 atoms, 28 k-points, with a search for the band edges over many further k-points): 10 min on 16 vCPUs (AMD EPYC)."]}}